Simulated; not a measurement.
{"formula": "BaCu2SnS4", "space_group": "P3_121", "property": "point defect", "of": {"defect": "Mg on Cu's site"}, "method": {"name": "r²SCAN supercell at one k-point, searched from several starting structures in PBEsol, corrected for its size, and set against HSE06's band edges", "program": "VASP 6.6.1, with our DFT code for the band edges and the permittivity, and pydefect 0.10.1 for the correction"}, "notes": ["Charges from +1 to −3 were calculated, in a supercell of 72 atoms whose images lie 11.1 Å apart. There, at one mean-value k-point, away from Γ, VASP relaxed 21 defect structures with PBEsol, and then, with r²SCAN, the best at each charge that the defect held. A relaxation stops, often at its first step in the second functional, once it is predicted to gain under 4 meV more in the first or 8 meV in the second, and that gain is counted. One that runs out of steps may have up to 50 meV left. The size correction (after Kumagai and Oba) uses a static permittivity of 11.2 to 11.8 by axis.", "This Mg has its usual valence at a charge of +1, so at −1 the last electrons may be trapped on the host's atoms beside it, or lie in its own 3s shell. Only the nearest neighbours are listed, so longer bonds may be left out.", "The remaining notes are on the crystal's structure and ground state.", "r²SCAN puts Cu's and Ag's filled d levels too high, so such a compound's gap is typically 0.6 to 1.1 eV too narrow, and can close."], "caution": "Some of these results are doubtful; see the notes after them.", "structure": {"cell": {"a": 6.389, "c": 15.718}, "sites": [["Ba", "3a", 0.4261, 0, "1/3"], ["Cu", "6c", 0.0635, 0.4321, 0.4214], ["Sn", "3b", 0.2945, 0, "5/6"], ["S", "6c", 0.0601, 0.5582, 0.0469], ["S", "6c", 0.1124, 0.7653, 0.502]], "relaxed_in": "r²SCAN", "starting_structure": "a calculated one from the Materials Project"}, "values": {"host_band_gap_eV": 1.6, "stable_charges": null, "transition_levels": [{"charges": "+1/0", "above_valence_band_eV": null, "below_conduction_band_eV": null}], "formation_energy_with_fermi_level_at_valence_band_top_eV": {"+1": -0.17, "0": null}, "formation_energy_with_fermi_level_in_mid_gap_eV": 0.63, "growth_for_these_energies": {"favours_the_defect": "most", "chemical_potentials_from_elements_at_0_K_eV": {"Mg": -2.49, "Cu": 0.0}, "in_equilibrium_with": ["solid MgS from the Materials Project", "solid BaSnS₂ from the Materials Project"]}}, "ground_state": {"method": "r²SCAN", "program": "our DFT code", "energy_above_hull_meV_per_atom": 0, "magnetic_order": "none"}, "notes_on_the_results": {"notes": ["Aligned by the mean electrostatic potential, HSE06's valence-band top lies 0.64 eV below r²SCAN's, and its conduction-band bottom 0.19 eV above r²SCAN's, whose gap is 0.77 eV with the supercell's settings. These values leave out spin–orbit coupling, which narrows the ground state's gap by 0.02 eV. Unless it is said below, a deep level stays put while those edges move, so its depth changes by that edge's shift.", "The level (+1/0) isn't settled: at a charge of 0, the search for a trapped electron found only one that has at most a quarter of its orbital on any one atom, and whose depth this method can't give.", "At a charge of +1, it has 4 S at 2.40 to 2.45 Å, where Cu had 4 S at 2.31 to 2.37 Å. At a charge of −1, it has 4 S at 2.37 to 2.45 Å, where Cu had 4 S at 2.31 to 2.37 Å, and one S atom has moved 1.1 Å towards the defect's site.", "At a charge of −3 it or the atoms near it can rearrange, but the best such structure that was found misses being stable by 0.15 eV where it comes nearest: it has 4 S at 2.36 to 2.48 Å, where Cu had 4 S at 2.31 to 2.37 Å, and 2 S atoms have moved 1.1 Å off their sites.", "These further numbers aren't settled. By r²SCAN's own states, at +1, 0, −1, −2 and −3, (+1/0) lies 0.08 eV inside the conduction band. At a charge of 0 the search for a trapped electron found one that is bound by 0.02 eV, but only 24% of it lies on its leading atom. The distortion that traps the electron costs 0.38 eV, so that its light would peak at 1.20 eV.", "At a charge of −1, but for the move of the conduction-band bottom to HSE06's, electrons are bound hardly more deeply than in the perfect crystal, if at all, and may lie on the host. So that charge isn't counted. Whether a charge more negative than 0 is stable isn't known, since that turns on an energy that this method can't give.", "These numbers aren't settled, and are only for information. The charges that came out stable are +1 and −1. With the Fermi level at the valence-band top, the formation energy came out at 1.41 eV or less at a charge of 0, 2.78 eV at −1, 4.62 eV at −2 and 6.14 eV at −3. A bound isn't a run's energy, but that of the next charge with a weakly bound carrier added. Counted from the valence-band top, the runs put the level (+1/−1) at 1.48 eV.", "With the Fermi level less than 0.17 eV above the valence-band top its energy is below zero, so it would form until it had pushed the Fermi level back."], "on_the_method": {"known_error": "Twenty donors' levels were 0.15 eV from measured ones on average, but the seven deeper than 0.1 eV were 0.4 off and the worst 1.4; formation energies were 0.5 eV off for Schottky and Frenkel pairs, nearly all in halides, and a like calculation of neutral oxygen vacancies was 0.8 eV off."}}, "run_times": {"this_property": ["Our DFT code, HSE06 single point with band energies (24 atoms, 36 k-points, bands at 1 k-point): 5.0 min on 16 vCPUs (AMD EPYC).", "Our DFT code, r²SCAN single point with band energies (24 atoms, 50 k-points, bands at 4 k-points): 34 s on 4 vCPUs (AMD EPYC).", "Our DFT code, r²SCAN DFPT Γ-point phonons, permittivity and Born charges with their ground state (24 atoms, 72 k-points, further k-points of its own for the field's response): 6.9 min on 16 vCPUs (Intel Xeon 6975P-C).", "pydefect, finite-size charge corrections, 30 runs: 2 to 4 s each on 4 vCPUs (AMD EPYC), summing to 82 s.", "Its runs, timed or not, include those on the perfect crystal, and any on an element, but not those behind its hull of competing phases."]}}